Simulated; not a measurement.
{"formula": "Ti4Ni2O", "space_group": "Fd-3m", "property": "a calculation that gave no result", "of": "the elastic constants, and the bulk, shear and Young's moduli, in a hybrid", "method": {"name": "small strains in a hybrid, starting from the crystal as relaxed in PBE0", "program": "dft", "in_general": "The crystal is strained slightly along each independent direction, in the hybrid that relaxed it and its own magnetic order. Each cell's atoms are relaxed on a coarse k-mesh, and r²SCAN's change of stress on a fine one corrects for that, except in a magnetic or correlated insulator, or where a strain nearly closes r²SCAN's gap. The moduli are Hill's means at 0 K. The DFT code relaxes the crystal and each strained cell's atoms, and gives the stresses. Our own scripts combine them and fit the constants."}, "notes": ["Its times may leave out other runs that it had begun."], "structure": {"origin_choice": 2, "cell": {"a": 11.278}, "sites": [["Ti", "16c", 0, 0, 0], ["Ti", "48f", 0.4411, 0.125, 0.125], ["Ni", "32e", 0.2067, 0.2067, 0.2067], ["O", "16d", 0.5, 0.5, 0.5]], "relaxed_in": "PBE0", "starting_structure": "a measured one from the Crystallography Open Database"}, "notes_on_the_results": {"notes": ["The electrons did not reach self-consistency."]}, "run_times": {"this_calculation": ["r²SCAN relaxation in a fixed cell for the elastic constants, 5 runs (28 atoms, 8×8×8 k-mesh, spin-polarised): from 1.9 min (4 steps) to 18 min (5 steps) on 16 vCPUs, summing to 49 min.", "r²SCAN relaxation in a fixed cell for the elastic constants, with its SCF unconverged, 4 runs (28 atoms, 8×8×8 k-mesh, spin-polarised): from 10 min to 26 min (1 step) on 16 vCPUs (AMD EPYC), summing to 66 min.", "PBE0 relaxation in a fixed cell for the elastic constants, with its SCF unconverged, 2 runs (28 atoms, 16 k-points, spin-polarised): 3.9 to 4.2 min each on 32 vCPUs (Intel Xeon).", "Together these used 35 vCPU-hours."]}}